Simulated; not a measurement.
{"formula": "Co3O4", "space_group": "Fd-3m", "property": "phonon spectrum", "method": {"name": "harmonic phonons by finite displacements in r²SCAN+U", "program": "The DFT code for the forces and phonopy 4.13 for the interpolation, with our own scripts for the force constants and sums", "known_error": "In our tests of r²SCAN on magnetic insulators, mostly with a U, the highest optical frequency at Γ, without any longitudinal shift, was typically 1% from the measured one and at worst 35% (17 crystals), and the entropy, which lacks the spins' part, up to 22% too low (4)."}, "notes": ["The force constants are from frozen waves at 4 distinct wavevectors, on a superlattice that is at least 11 Å across.", "Its magnetic state has less symmetry than its space group, as has any distortion that comes with it, which can split modes, and where it makes two kinds of one named point, the softer is listed.", "The LO–TO splitting is from Born charges and ε∞ found by perturbation theory with PBEsol+U, on the crystal as relaxed in PBEsol+U, with a U of 3.32 eV on Co, so the longitudinal modes and the highest frequency are less sure than the rest.", "The sums over the modes are given whether or not the crystal survives to each temperature, and leave out anharmonicity, thermal expansion and the spins' part.", "An instability between the calculated wavevectors could be missed, as could a weak one to a uniform strain.", "The Debye temperature is that of a Debye spectrum with the same mean frequency, and can lie far from the usual one, which rests on the sound waves.", "The dispersion's lines are in the reciprocal axes of the conventional cell, and run from Γ up to the wave that doubles the primitive cell. A point with * is interpolated, which is least sure for the lowest branches, and can make a real mode imaginary. At ζ = 0 the longitudinal modes have their shift for that direction. The moments make some equivalent directions unlike. Each line is only one of those, and its indices don't say which.", "The remaining notes are on the crystal's structure and ground state.", "In our tests on oxides, the gap in r²SCAN with a U missed measured ones by 0.5 eV on average, and was about as often too wide as too narrow.", "r²SCAN+U can choose the wrong magnetic order, or give one to a crystal that really has none."], "values": {"has_imaginary_modes": false, "highest_frequency_cm-1": 723, "optical_frequencies_at_gamma_cm-1": [201, 201, 204, 223, 223, 225, 243, 244, 244, 368, 368, 398, 398, 400, 443, 462, 462, 480, 496, 496, 530, 530, 531, 531, 533, 533, 533, 541, 567, 567, 570, 628, 628, 633, 672, 672, 674, 697, 711], "frequencies_at_zone_boundary_cm-1": {"L": [110, 112, 155, 156, 197, 222, 223, 224, 225, 261, 296, 298, 306, 312, 313, 386, 387, 438, 475, 488, 495, 502, 503, 506, 514, 515, 539, 542, 559, 561, 564, 570, 582, 599, 634, 637, 645, 649, 655, 679, 702, 723], "X": [152, 153, 162, 162, 208, 209, 215, 216, 276, 276, 300, 301, 302, 306, 306, 306, 400, 400, 492, 493, 503, 507, 508, 510, 511, 514, 526, 538, 555, 556, 586, 590, 600, 602, 614, 616, 654, 656, 672, 675, 688, 693]}, "dispersion_cm-1": {"(ζ, 0, 0)": {"ζ = 0": [0, 0, 0, 201, 201, 204, 223, 224, 231, 243, 244, 244, 368, 368, 398, 399, 402, 443, 462, 462, 480, 496, 496, 530, 530, 531, 531, 533, 533, 533, 541, 567, 569, 610, 628, 628, 633, 672, 673, 697, 704, 711], "ζ = 1/2*": [89, 91, 143, 183, 187, 201, 226, 226, 232, 254, 254, 263, 346, 353, 362, 363, 394, 440, 467, 480, 480, 497, 503, 515, 523, 528, 532, 534, 552, 555, 565, 568, 573, 608, 626, 627, 649, 665, 666, 688, 695, 710], "ζ = 1": [152, 153, 162, 162, 208, 209, 215, 216, 276, 276, 300, 301, 302, 306, 306, 306, 400, 400, 492, 493, 503, 507, 508, 510, 511, 514, 526, 538, 555, 556, 586, 590, 600, 602, 614, 616, 654, 656, 672, 675, 688, 693]}, "(ζ, ζ, 0)": {"ζ = 0": [0, 0, 0, 201, 201, 204, 223, 225, 230, 243, 244, 244, 368, 368, 398, 400, 402, 443, 462, 462, 480, 496, 496, 530, 530, 531, 531, 533, 533, 533, 541, 567, 570, 610, 628, 628, 633, 672, 674, 697, 704, 711], "ζ = 1/2*": [102, 128, 168, 173, 197, 204, 216, 233, 237, 247, 256, 294, 298, 351, 360, 367, 369, 424, 479, 487, 491, 503, 503, 512, 516, 520, 533, 539, 558, 562, 569, 576, 578, 606, 629, 636, 640, 644, 665, 686, 697, 713], "ζ = 1": [152, 153, 162, 162, 208, 209, 215, 216, 276, 276, 300, 301, 302, 306, 306, 306, 400, 400, 492, 493, 503, 507, 508, 510, 511, 514, 526, 538, 555, 556, 586, 590, 600, 602, 614, 616, 654, 656, 672, 675, 688, 693]}, "(ζ, ζ, ζ)": {"ζ = 0": [0, 0, 0, 201, 201, 204, 223, 225, 230, 243, 244, 244, 368, 368, 398, 400, 402, 443, 462, 462, 480, 496, 496, 530, 530, 531, 531, 533, 533, 533, 541, 567, 570, 610, 628, 628, 633, 672, 674, 697, 704, 711], "ζ = 1/4*": [64, 65, 137, 184, 187, 201, 224, 225, 233, 240, 261, 262, 349, 351, 369, 388, 389, 453, 461, 475, 477, 499, 499, 519, 520, 524, 536, 537, 550, 554, 559, 564, 566, 608, 629, 633, 643, 662, 663, 688, 702, 718], "ζ = 1/2": [110, 112, 155, 156, 197, 222, 223, 224, 225, 261, 296, 298, 306, 312, 313, 386, 387, 438, 475, 488, 495, 502, 503, 506, 514, 515, 539, 542, 559, 561, 564, 570, 582, 599, 634, 637, 645, 649, 655, 679, 702, 723]}}, "density_of_states": {"bin_width_cm-1": 40, "percent_of_modes": [0, 1, 2, 3, 6, 9, 6, 5, 5, 5, 2, 2, 16, 10, 8, 8, 6, 7, 0]}, "mean_frequency_cm-1": 439, "mean_frequency_by_element_cm-1": {"Co": 312, "O": 535}, "debye_temperature_of_the_mean_frequency_K": 843, "widest_gap_cm-1": 0, "zero_point_energy_meV_per_atom": 81.7, "vibrational_free_energy_meV_per_atom": {"50 K": 82, "100 K": 81, "200 K": 76, "298 K": 65, "600 K": -1, "1000 K": -142}, "vibrational_entropy_J_per_K_mol_atoms": {"50 K": 0.4, "100 K": 2.1, "200 K": 7.7, "298 K": 13.5, "600 K": 27.7, "1000 K": 39.6}, "isochoric_heat_capacity_J_per_K_mol_atoms": {"50 K": 1.1, "100 K": 4.6, "200 K": 12.1, "298 K": 17.1, "600 K": 22.5, "1000 K": 24.0}, "isochoric_specific_heat_at_298_K_J_per_g_K": 0.497, "mean_on_site_force_constant_N_per_m": {"Co": 410, "O": 287}, "rms_displacement_along_one_axis_at_298_K_Å": {"Co": 0.055, "O": 0.062}, "rms_displacement_along_one_axis_at_0_K_Å": {"Co": 0.034, "O": 0.048}}, "measured": ["The measured heat capacity is 17.63 J/(K·mol of atoms), at 298 K (assessed by Robie and Hemingway, U.S. Geological Survey Bulletin 2131, 1995).", "The measured standard entropy is 15.61 J/(K·mol of atoms), at 298 K (assessed by Robie and Hemingway, U.S. Geological Survey Bulletin 2131, 1995).", "The measured highest Raman-active phonon that isn't an LO mode is about 690 cm⁻¹, at room temperature, by Raman scattering, on a polycrystal (Meena et al., Indian Journal of Pure & Applied Physics, 2018).", "A measured heat capacity is at constant pressure, and so tends to lie above one at constant volume. It also includes any share of the spins and of the conduction electrons.", "A measured entropy includes any share of the spins and of the conduction electrons, and what expansion adds, which a value at a fixed volume leaves out.", "A measured frequency includes anharmonicity, which a harmonic one leaves out, and a mode that the measurement doesn't see can lie higher.", "Measured: Debye temperature 525 K (298 K, diffraction, neutron temperature factor).", "Measured: heat capacity 123 J/(mol K) (298 K).", "Measured: heat capacity 123.4 J/(mol K) (298.15 K, evaluated compilation).", "Measured: highest zone-centre phonon 694 cm⁻¹ (spinel, powder, Raman spectroscopy).", "Measured: highest zone-centre phonon 688 cm⁻¹ (cubic spinel, powder, Raman spectroscopy).", "Measured: standard entropy 114.3 J/(mol K) (cubic, 298 K).", "Measured: standard entropy 119 J/(mol K), or 17 J/(K·mol of atoms) (298 K)."], "structure": {"origin_choice": 2, "cell": {"a": 8.085}, "sites": [["Co", "8a", 0.125, 0.125, 0.125], ["Co", "16d", 0.5, 0.5, 0.5], ["O", "32e", 0.2639, 0.2639, 0.2639]], "relaxed_in": "r²SCAN+U (U = 2.3 eV on Co)", "starting_structure": "a calculated one from the Materials Project"}, "ground_state": {"method": "r²SCAN+U", "program": "dft", "energy_above_hull_meV_per_atom": 0, "magnetic_order": "antiferromagnetic"}, "notes_on_the_results": {"notes": ["The optical frequencies at Γ are without the shift of the longitudinal modes, which takes none above the highest.", "The zone's boundary is listed only where a wave doubles the cell. The softest mode there has 73% of its kinetic energy on Co and 27% on O, and moves the atoms mostly across the wavevector.", "The spectrum has no gap wider than 6 cm⁻¹.", "The forces are those of its calculated antiferromagnetic order at 0 K.", "The remaining notes are on the crystal's structure and ground state.", "The crystal's relaxation began in space group Imma with 14 atoms in the primitive cell, and ended within 0.03 Å of the higher symmetry of space group Fd-3m."]}, "run_times": {"this_property": ["r²SCAN+U single point, 48 runs (spin-polarised): from 24 s (28 atoms, 108 k-points) to 13 min (56 atoms, 54 k-points) on 16 vCPUs, summing to 4.7 h.", "PBEsol+U single point, 2 runs (28 atoms, 32 k-points, spin-polarised): 19 to 35 s each on 4 vCPUs (Intel Xeon).", "PBEsol+U single point (28 atoms, 200 k-points, spin-polarised): 16 s on 16 vCPUs (Intel Xeon).", "PBEsol+U search for the lowest filling of the orbitals (28 atoms, 16 k-points, spin-polarised, light settings): 1.8 min on 4 vCPUs (Intel Xeon).", "PBEsol+U relaxation (28 atoms, 32 k-points, spin-polarised, 5 steps): 22 s on 16 vCPUs (Intel Xeon).", "PBEsol+U single point with band energies, 3 runs (28 atoms, 200 k-points, spin-polarised): from 28 s (bands at 46 k-points) to 29 s (bands at 19 k-points) on 16 vCPUs (Intel Xeon), summing to 85 s.", "PBEsol+U DFPT permittivity and Born charges with their ground state (28 atoms, 64 k-points, further k-points of its own for the field's response, spin-polarised): 3.1 min on 16 vCPUs (Intel Xeon).", "phonopy, phonon spectrum and thermal properties from given force constants (14 atoms): 3 s on 4 vCPUs (AMD EPYC).", "phonopy, phonon density of states from given force constants (14 atoms): 2 s on 4 vCPUs (AMD EPYC).", "phonopy, phonon dispersion from given force constants (14 atoms): 1 s on 4 vCPUs (AMD EPYC).", "Together these used 77 vCPU-hours."]}}